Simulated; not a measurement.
{"formula": "YCuO2", "space_group": "R-3m", "property": "lattice thermal conductivity", "of": {"temperature_K": 600}, "method": {"name": "the phonons' Boltzmann equation with three-phonon, four-phonon and isotope scattering, and wave-like tunnelling between branches, on forces from r²SCAN", "program": "The DFT code, phono3py 4.13 and FourPhonon 1.3, with our own scripts for the force constants", "known_error": "In our test of r²SCAN near 300 K on 7 crystals with such strongly damped phonons, it was typically a factor of 1.4 from the measured value, and mostly too low."}, "notes": ["The crystal is taken as perfectly ordered, and any mixing of its elements on one kind of site, as in a solid solution, would usually lower the conductivity, and greatly if their masses differ widely.", "The conductivity is a mean over directions, for the perfect lattice as it is at 0 K, whether or not that survives to this temperature.", "The force constants were fitted to the forces in 108 randomly displaced supercells, with Born charges found by perturbation theory with r²SCAN.", "The strongest bonds set the cubic forces' share, which says little of a loosely held atom.", "The carriers' medians are weighted by the heat that each mode carries, and that of the free path needn't be the product of the other two. These medians follow whichever modes still carry the heat, so more scattering can raise them.", "Branches are counted from the lowest at each wavevector.", "The phonons' mesh has 3,249 wavevectors, and a listed mode's share of the heat is that of all its equivalent wavevectors together. The modes nearest Γ also stand for the longer waves that the mesh misses, so their shares, and those of the lowest frequencies, depend on the mesh. The four-phonon rates are sampled at random, so the lifetime and share of a mode that is scattered mostly that way can be far off.", "Tunnelling between branches is in the conductivity, and is left out of the shares of the heat and of the medians. Tunnelling isn't calculated again for any figure in grains, with one isotope or without four-phonon scattering.", "The grains' walls are taken to scatter every phonon.", "Wavevectors q are in the reciprocal axes of the conventional cell.", "The remaining notes are on the crystal's structure and ground state.", "r²SCAN binds monovalent Cu in oxides too weakly against divalent Cu and the metal, by about 0.1 eV for each Cu atom in our test against measurement. So it makes Cu₂O unstable against CuO and Cu, though the real one is stable.", "r²SCAN puts Cu's and Ag's filled d levels too high, so such a compound's gap is typically 0.8 to 1.5 eV too narrow, and can close."], "caution": "Some of these results are doubtful; see the notes after them.", "structure": {"cell": {"a": 3.533, "c": 17}, "sites": [["Y", "3a", 0, 0, 0], ["Cu", "3b", 0, 0, 0.5], ["O", "6c", 0, 0, 0.3936]], "relaxed_in": "r²SCAN", "starting_structure": "a calculated one from the Materials Project"}, "values": {"conductivity_W_per_m_K": 8.6, "conductivity_by_axis_W_per_m_K": {"a": 7.6, "b": 7.6, "c": 11}, "isotopically_pure_conductivity_W_per_m_K": 8.7, "conductivity_in_100_nm_grains_W_per_m_K": 5.5, "lattice_thermal_diffusivity_mm2_per_s": 3.4, "isochoric_heat_capacity_MJ_per_m3_K": 2.55, "heat_carriers": {"median_free_path_nm": 53, "median_speed_km_per_s": 3.3, "median_lifetime_ps": 15, "percent_of_heat_capacity_that_carries_half_the_heat": 0.93}, "frequency_below_which_heat_is_carried_cm-1": {"50%": 56, "90%": 162}, "percent_of_heat_by_frequency_cm-1": {"0 to 25": 9, "25 to 50": 29, "50 to 75": 34, "75 to 100": 9, "100 to 125": 4, "125 to 150": 4, "150 to 175": 3, "175 to 200": 2, "200 to 225": 1, "over 225": 4}, "percent_of_heat_by_branch": {"1": 33, "2": 31, "3": 21, "4": 5, "5": 6, "6": 2, "7 to 12": 3}, "modes_that_carry_the_most_heat": [{"branch": 2, "at": "q = (1/19, 0, 0)", "equivalent_wavevectors": 6, "frequency_cm-1": 20, "speed_km_per_s": 3.4, "lifetime_ps": 120, "percent_of_heat": 3.4}, {"branch": 3, "at": "q = (1/19, 0, 1/3)", "equivalent_wavevectors": 6, "frequency_cm-1": 54, "speed_km_per_s": 6.7, "lifetime_ps": 28, "percent_of_heat": 3.0}, {"branch": 2, "at": "q = (1/19, 1/19, 1/3)", "equivalent_wavevectors": 12, "frequency_cm-1": 41, "speed_km_per_s": 4.0, "lifetime_ps": 48, "percent_of_heat": 3.0}, {"branch": 3, "at": "q = (0, 1/19, 1/3)", "equivalent_wavevectors": 6, "frequency_cm-1": 54, "speed_km_per_s": 6.6, "lifetime_ps": 25, "percent_of_heat": 2.7}, {"branch": 3, "at": "q = (1/19, 0, 0)", "equivalent_wavevectors": 6, "frequency_cm-1": 35, "speed_km_per_s": 5.8, "lifetime_ps": 30, "percent_of_heat": 2.5}, {"branch": 3, "at": "q = (0, 0, 1/3)", "equivalent_wavevectors": 2, "frequency_cm-1": 49, "speed_km_per_s": 7.5, "lifetime_ps": 34, "percent_of_heat": 2.0}, {"branch": 1, "at": "q = (0, 1/19, 1/3)", "equivalent_wavevectors": 6, "frequency_cm-1": 23, "speed_km_per_s": 3.1, "lifetime_ps": 82, "percent_of_heat": 1.9}, {"branch": 1, "at": "q = (1/19, 2/19, 1/3)", "equivalent_wavevectors": 12, "frequency_cm-1": 45, "speed_km_per_s": 4.4, "lifetime_ps": 26, "percent_of_heat": 1.7}], "heat_capacity_weighted_anharmonic_linewidth_percent_of_frequency": 4.2, "cubic_forces_at_classical_thermal_displacements_percent_of_harmonic": 27, "four_phonon_percent_of_heat_carrying_phonons_scattering": 25, "tunnelling_percent_of_conductivity": 2}, "ground_state": {"method": "r²SCAN", "program": "dft", "energy_above_hull_meV_per_atom": 21, "magnetic_order": "none"}, "notes_on_the_results": {"notes": ["The conductivity would be 37% higher without four-phonon scattering, and 1% lower in the relaxation-time approximation.", "Our own correction for the longest sound waves, which phono3py's mesh samples poorly, gives 10% of the conductivity.", "At 600 K its phonons are strongly damped. Heat then also shifts their frequencies, which is left out, and can change the value by a third or more.", "A separate calculation of its harmonic spectrum, by frozen waves, found no imaginary mode at its own wavevectors."]}, "run_times": {"this_property": ["Drawing of randomly displaced supercells: 1 s on 4 vCPUs (AMD EPYC).", "r²SCAN single point, 112 runs: from 3 s (16 atoms, 2×2×2 k-mesh) to 32 s (32 atoms, 18 k-points) on 4 vCPUs, summing to 18 min.", "r²SCAN DFPT permittivity and Born charges with their ground state (4 atoms, 256 k-points, 256-point k-mesh for the density and further k-points of its own for the field's response): 34 s on 4 vCPUs (AMD EPYC 7R43).", "phono3py and FourPhonon, phonon Boltzmann transport with three-phonon scattering and randomly sampled four-phonon processes, after a fit of force constants to given forces (4 atoms, 3,249 three-phonon q-points): 2.3 min on 16 vCPUs (AMD EPYC).", "Together these used 1.9 vCPU-hours."]}}